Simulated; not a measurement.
{"formula": "RbNaMg2Sb2", "space_group": "P4mm", "property": "band gap", "method": {"name": "HSE06, without phonons or spin–orbit coupling, but for the values that name the coupling", "program": "dft", "known_error": "In our tests on 150 semiconductors to which it gave 1 to 4 eV, HSE06 missed the measured gap by 0.3 eV on average, and was up to about 1 eV too narrow in ionic ones."}, "notes": ["The change that spin–orbit coupling makes to the gap is from HSE06 made self-consistent with it.", "In our tests on 16 gaps under 4 eV, HSE06 with the coupling was 0.2 eV narrower than measured on average, and it can be 1 eV narrower in an ionic crystal."], "values": {"band_gap_eV": 1.52, "gap_type": "indirect, but nearly direct", "valence_top_at": "Z", "conduction_bottom_at": "Γ", "least_direct_gap_eV": 1.54, "least_direct_gap_at": "Γ", "band_gap_with_spin_orbit_eV": 1.31, "gap_type_with_spin_orbit": "indirect", "least_direct_gap_with_spin_orbit_eV": 1.34}, "structure": {"cell": {"a": 4.737, "c": 8.341}, "sites": [["Rb", "1a", 0, 0, 0], ["Na", "1b", 0.5, 0.5, 0.3155], ["Mg", "2c", 0.5, 0, 0.6329], ["Sb", "1a", 0, 0, 0.4284], ["Sb", "1b", 0.5, 0.5, 0.83]], "relaxed_in": "r²SCAN+rVV10", "starting_structure": "a calculated one from the Open Quantum Materials Database"}, "ground_state": {"method": "r²SCAN+rVV10", "program": "dft", "energy_above_hull_meV_per_atom": 28, "band_gap_eV": 1.41, "band_gap_with_spin_orbit_eV": 1.22, "magnetic_order": "none"}, "run_times": {"this_property": ["HSE06 single point with band energies, 2 runs (6 atoms): 10 s (18 k-points, bands at 1 k-point) and 21 s (72 k-points, bands at 4 k-points) on 16 vCPUs (Intel Xeon).", "HSE06+SOC single point with band energies (6 atoms, 18 k-points, bands at 1 k-point): 21 s on 16 vCPUs (Intel Xeon).", "Together these used 14 vCPU-minutes."]}}